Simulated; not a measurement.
{"series": "on hydroxylated wurtzite ZnO(0001), with 5.6 bridging OH per nm²: a precursor of Si binds at O–H and loses NMe₂ as HNMe₂", "what_changes": "the rest of the precursor", "about": "These values are gathered from the members' own records, and the series may have further members that aren't given here. A pair of members is compared in the methods that have both. The methods disagree on it if two put it in opposite orders, each by more than any stated margin, and it's otherwise too close to tell if one is within that margin. Signs are counted likewise. A percentage is null where the mean size is within the margin. Agreement between methods doesn't show that they're right.", "quantities": [{"quantity": "the barrier from the lowest earlier minimum on the surface to the saddle, in eV", "methods_and_checks": ["Plane-wave PAW DFT on slabs in the DFT code, with no zero-point terms. A learned potential proposed the structures, r²SCAN+rVV10 converged them, and any other method is a single point on those. This sort of step missed our check against measurements. Against 4 measured apparent activation energies, of silanes with silica's OH and of water with Al–CH₃, with zero-point terms added, r²SCAN+rVV10 was off by 0.27 eV on average (31% of their mean size), and too low in 2. On the same structures the error was 0.26 eV (30%) in HSE06-D3(BJ), 0.28 eV (33%) in rev-vdW-DF2, 0.48 eV (56%) in RPBE. Of 5 differences over 0.3 eV between those cases, r²SCAN+rVV10 had the right sign in 3, and was off by 0.45 eV (55%) on average. One reference was measured in supercritical CO₂, and one is our slope through two measured rates. No barrier of a metal precursor, or on a nitride, was checked. As a rough test of energies, one molecule's ligand exchanges in r²SCAN+rVV10 released this share of a whole cycle's measured heat, which includes the film's condensation: 72% for Al₂O₃. RPBE has no dispersion term, so can put a state that dispersion binds, as it does a large adsorbed molecule, far too high. The methods' agreement is therefore also counted without it."], "members": [{"member": "SiH(NMe₂)₃", "r²SCAN+rVV10": 0.59, "HSE06-D3(BJ)": 0.61, "rev-vdW-DF2": 0.51, "RPBE": 0.57}, {"member": "SiMe₃(NMe₂)", "note": "Its own record lists a doubt. It counts from the gas bound at another site.", "HSE06-D3(BJ)": 1.0, "rev-vdW-DF2": 0.89, "RPBE": 0.53}]}, {"quantity": "the largest rise on the whole way from the reactants to the products, any desorption included, in eV", "methods_and_checks": ["Plane-wave PAW DFT on slabs in the DFT code, with no zero-point terms. A learned potential proposed the structures, r²SCAN+rVV10 converged them, and any other method is a single point on those. This sort of step missed our check against measurements. Against 4 measured apparent activation energies, of silanes with silica's OH and of water with Al–CH₃, with zero-point terms added, r²SCAN+rVV10 was off by 0.27 eV on average (31% of their mean size), and too low in 2. On the same structures the error was 0.26 eV (30%) in HSE06-D3(BJ), 0.28 eV (33%) in rev-vdW-DF2, 0.48 eV (56%) in RPBE. Of 5 differences over 0.3 eV between those cases, r²SCAN+rVV10 had the right sign in 3, and was off by 0.45 eV (55%) on average. One reference was measured in supercritical CO₂, and one is our slope through two measured rates. No barrier of a metal precursor, or on a nitride, was checked. As a rough test of energies, one molecule's ligand exchanges in r²SCAN+rVV10 released this share of a whole cycle's measured heat, which includes the film's condensation: 72% for Al₂O₃. RPBE has no dispersion term, so can put a state that dispersion binds, as it does a large adsorbed molecule, far too high. The methods' agreement is therefore also counted without it."], "members": [{"member": "SiH(NMe₂)₃", "r²SCAN+rVV10": 0.59, "HSE06-D3(BJ)": 0.61, "rev-vdW-DF2": 0.51, "RPBE": 1.54}, {"member": "SiMe₃(NMe₂)", "note": "Its own record lists a doubt. It counts from the gas bound at another site.", "HSE06-D3(BJ)": 1.0, "rev-vdW-DF2": 0.89, "RPBE": 1.45}]}, {"quantity": "the saddle's energy from the gas, in eV", "methods_and_checks": ["Plane-wave PAW DFT on slabs in the DFT code, with no zero-point terms. A learned potential proposed the structures, r²SCAN+rVV10 converged them, and any other method is a single point on those. This sort of step missed our check against measurements. Against 4 measured apparent activation energies, of silanes with silica's OH and of water with Al–CH₃, with zero-point terms added, r²SCAN+rVV10 was off by 0.27 eV on average (31% of their mean size), and too low in 2. On the same structures the error was 0.26 eV (30%) in HSE06-D3(BJ), 0.28 eV (33%) in rev-vdW-DF2, 0.48 eV (56%) in RPBE. Of 5 differences over 0.3 eV between those cases, r²SCAN+rVV10 had the right sign in 3, and was off by 0.45 eV (55%) on average. One reference was measured in supercritical CO₂, and one is our slope through two measured rates. No barrier of a metal precursor, or on a nitride, was checked. As a rough test of energies, one molecule's ligand exchanges in r²SCAN+rVV10 released this share of a whole cycle's measured heat, which includes the film's condensation: 72% for Al₂O₃. RPBE has no dispersion term, so can put a state that dispersion binds, as it does a large adsorbed molecule, far too high. The methods' agreement is therefore also counted without it."], "members": [{"member": "SiH(NMe₂)₃", "HSE06-D3(BJ)": -1.14, "rev-vdW-DF2": -0.78, "RPBE": 1.54}, {"member": "SiMe₃(NMe₂)", "note": "Its own record lists a doubt.", "r²SCAN+rVV10": 0.05, "HSE06-D3(BJ)": -0.02, "rev-vdW-DF2": 0.21, "RPBE": 1.43}]}, {"quantity": "the adsorption energy, in eV", "methods_and_checks": ["Plane-wave PAW DFT on slabs in the DFT code, with no zero-point terms. A learned potential proposed the structures, r²SCAN+rVV10 converged them, and any other method is a single point on those. This sort of step missed our check against measurements. Against 4 measured apparent activation energies, of silanes with silica's OH and of water with Al–CH₃, with zero-point terms added, r²SCAN+rVV10 was off by 0.27 eV on average (31% of their mean size), and too low in 2. On the same structures the error was 0.26 eV (30%) in HSE06-D3(BJ), 0.28 eV (33%) in rev-vdW-DF2, 0.48 eV (56%) in RPBE. Of 5 differences over 0.3 eV between those cases, r²SCAN+rVV10 had the right sign in 3, and was off by 0.45 eV (55%) on average. One reference was measured in supercritical CO₂, and one is our slope through two measured rates. No barrier of a metal precursor, or on a nitride, was checked. As a rough test of energies, one molecule's ligand exchanges in r²SCAN+rVV10 released this share of a whole cycle's measured heat, which includes the film's condensation: 72% for Al₂O₃. RPBE has no dispersion term, so can put a state that dispersion binds, as it does a large adsorbed molecule, far too high. The methods' agreement is therefore also counted without it."], "members": [{"member": "SiH(NMe₂)₃", "note": "In its adsorbed state a bond of the surface's own has already changed.", "r²SCAN+rVV10": -1.77, "HSE06-D3(BJ)": -1.75, "rev-vdW-DF2": -1.29, "RPBE": 0.97}, {"member": "SiMe₃(NMe₂)", "note": "Its own record lists a doubt.", "r²SCAN+rVV10": -1.0, "HSE06-D3(BJ)": -1.02, "rev-vdW-DF2": -0.68, "RPBE": 0.9}], "agreement": {"margin": 0.03, "all methods but RPBE": {"on_each_member's_sign": {"agree": 2, "disagree": 0}, "on_each_pair's_order": {"agree": 1, "disagree": 0}}, "all methods": {"on_each_member's_sign": {"agree": 0, "disagree": 2}, "on_each_pair's_order": {"agree": 0, "disagree": 1}}, "HSE06-D3(BJ) against r²SCAN+rVV10": {"on_each_member's_sign": {"agree": 2, "disagree": 0}, "on_each_pair's_order": {"agree": 1, "disagree": 0}, "mean_difference": 0.0, "mean_absolute_difference_as_percent_of_the_mean_size": 1.4, "mean_absolute_difference_in_changes_between_members_as_percent_of_their_mean_size": 5.2}, "rev-vdW-DF2 against r²SCAN+rVV10": {"on_each_member's_sign": {"agree": 2, "disagree": 0}, "on_each_pair's_order": {"agree": 1, "disagree": 0}, "mean_difference": 0.4, "mean_absolute_difference_as_percent_of_the_mean_size": 28.9, "mean_absolute_difference_in_changes_between_members_as_percent_of_their_mean_size": 20.8}, "RPBE against r²SCAN+rVV10": {"on_each_member's_sign": {"agree": 0, "disagree": 2}, "on_each_pair's_order": {"agree": 0, "disagree": 1}, "mean_difference": 2.32, "mean_absolute_difference_as_percent_of_the_mean_size": 167.5, "mean_absolute_difference_in_changes_between_members_as_percent_of_their_mean_size": 109.1}}}, {"quantity": "the reaction energy, in eV", "methods_and_checks": ["Plane-wave PAW DFT on slabs in the DFT code, with no zero-point terms. A learned potential proposed the structures, r²SCAN+rVV10 converged them, and any other method is a single point on those. This sort of step missed our check against measurements. Against 4 measured apparent activation energies, of silanes with silica's OH and of water with Al–CH₃, with zero-point terms added, r²SCAN+rVV10 was off by 0.27 eV on average (31% of their mean size), and too low in 2. On the same structures the error was 0.26 eV (30%) in HSE06-D3(BJ), 0.28 eV (33%) in rev-vdW-DF2, 0.48 eV (56%) in RPBE. Of 5 differences over 0.3 eV between those cases, r²SCAN+rVV10 had the right sign in 3, and was off by 0.45 eV (55%) on average. One reference was measured in supercritical CO₂, and one is our slope through two measured rates. No barrier of a metal precursor, or on a nitride, was checked. As a rough test of energies, one molecule's ligand exchanges in r²SCAN+rVV10 released this share of a whole cycle's measured heat, which includes the film's condensation: 72% for Al₂O₃. RPBE has no dispersion term, so can put a state that dispersion binds, as it does a large adsorbed molecule, far too high. The methods' agreement is therefore also counted without it."], "members": [{"member": "SiH(NMe₂)₃", "HSE06-D3(BJ)": -1.7, "rev-vdW-DF2": -1.37, "RPBE": 0.01}, {"member": "SiMe₃(NMe₂)", "note": "Its own record lists a doubt.", "r²SCAN+rVV10": -1.03, "HSE06-D3(BJ)": -1.12, "rev-vdW-DF2": -0.87, "RPBE": -0.42}]}]}